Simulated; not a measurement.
{"formula": "Li2MgSiS4", "space_group": "Pmn2_1", "property": "effective masses", "method": {"name": "r²SCAN without spin–orbit coupling or phonons, as the bare bands' conductivity masses, averaged over each edge's carriers at 300 K", "program": "The DFT code and BoltzTraP2 26.3.1", "known_error": "In our tests against HSE06 with spin–orbit coupling, r²SCAN's mean masses were 8% off for the electrons of 12 semiconductors and 13% off for the holes of nine, which were mostly too light."}, "notes": ["A carrier's mass is the harmonic mean over directions.", "The distance to the next band is the least at one k-point, among the states within 0.1 eV of the edge.", "Coordinates of k are in the reciprocal axes of the conventional cell.", "The remaining notes are on the crystal's structure and ground state.", "The gap in r²SCAN is typically 20 to 30% too narrow, by our tests."], "structure": {"cell": {"a": 7.566, "b": 6.814, "c": 6.253}, "sites": [["Li", "4b", 0.245, 0.1692, 0], ["Mg", "2a", 0, 0.3551, 0.4972], ["Si", "2a", 0, 0.6728, 0.0024], ["S", "2a", 0, 0.3771, 0.8924], ["S", "2a", 0, 0.6827, 0.3428], ["S", "4b", 0.2285, 0.825, 0.8887]], "relaxed_in": "r²SCAN", "starting_structure": "a calculated one from the Alexandria database"}, "values": {"electron_mass_mₑ": 0.65, "electron_masses_by_direction_mₑ": {"along a": 0.42, "along b": 0.54, "along c": 2.7}, "electron_density_of_states_mass_mₑ": 0.83, "effective_density_of_conduction_states_at_300_K_per_cm3": 1.9e+19, "conduction_bottom_at": "zone-boundary point k = (0, 0.5, 0)", "distance_to_the_next_conduction_band_eV": 0.26, "hole_mass_mₑ": 1.8, "hole_masses_by_direction_mₑ": {"along a": 0.71, "along c": 4.0, "along b": 45}, "hole_density_of_states_mass_mₑ": 3.7, "effective_density_of_valence_states_at_300_K_per_cm3": 1.8e+20, "valence_top_at": "Γ", "distance_to_the_next_valence_band_eV": 0.1}, "ground_state": {"method": "r²SCAN", "program": "dft", "energy_above_hull_meV_per_atom": 0, "magnetic_order": "none"}, "notes_on_the_results": {"notes": ["The valence band comes within 0.02 eV of its top at the zone-boundary point k = (0, 0.5, 0) too."]}, "run_times": {"this_property": ["r²SCAN single point with band energies, 6 runs (16 atoms, 36 k-points): from 12 s (bands at 39 k-points) to 25 s (bands at 320 k-points) on 16 vCPUs (Intel Xeon), summing to 1.7 min.", "r²SCAN single point with band energies (16 atoms, 36 k-points, bands at 1 k-point): 13 s on 4 vCPUs (Intel Xeon).", "BoltzTraP2, band interpolation and Boltzmann transport (16 atoms, 8 bands, 541 irreducible k-points): 13 s on 4 vCPUs (AMD EPYC).", "Together these used 29 vCPU-minutes."]}}